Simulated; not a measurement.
{"formula": "Sc3NiGe3", "space_group": "C2/m", "property": "optical response and colour of a metal", "method": {"name": "r²SCAN", "program": "dft", "known_error": "In our tests on 21 metals, its reflectance near 633 nm missed the measured one by 4 percentage points in the median, but by 19 to 28 in copper, TiN and AuAl₂, and in an earlier test by 38 in VN."}, "notes": ["The spectrum is that of independent particles, without local fields or spin–orbit coupling. The free electrons' damping isn't calculated, but taken as 0.1 eV. The transitions between bands are smeared by 0.1 eV, and their lifetimes, which would smooth peaks and dips, are left out.", "A reflectance is a flat surface's at normal incidence, and the colour is that of its mirror reflection in daylight. They and ε are means over polarisations. The film is free-standing and has that mean ε, and the sunlight is AM1.5G. The sphere is far smaller than the wavelength, and a value for a range is a mean over photon energy.", "The lowest plasmon is taken as the first energy at which ε₁ rises through zero with an ε₂ under 2, or under 5 if that zero is sharp. The strongest peak of energy loss can lie far higher. Over 8 eV ε₁ often grazes zero, so the plasmon can be many eV wide, and another zero could have counted. Its energy hasn't been tested against measurement."], "structure": {"cell": {"a": 9.961, "b": 4.021, "c": 13.048, "beta": 109.84}, "sites": [["Sc", "4i", 0.0291, 0, 0.3813], ["Sc", "4i", 0.0971, 0, 0.921], ["Sc", "4i", 0.2402, 0, 0.2277], ["Ni", "4i", 0.2583, 0, 0.6001], ["Ge", "4i", 0.363, 0, 0.4524], ["Ge", "4i", 0.3712, 0, 0.9237], ["Ge", "4i", 0.4677, 0, 0.7624]], "relaxed_in": "r²SCAN", "starting_structure": "a calculated one, made by putting other elements into a structure from the Materials Project or the Crystallography Open Database and relaxing it with the learned potential PET-OMat"}, "values": {"unscreened_plasma_energy_of_free_electrons_eV": 2.58, "least_unscreened_plasma_energy_over_polarisations_eV": 2.28, "polarisation_of_plasmon_and_onset": "in the direction in which the crystal conducts best", "lowest_plasmon_eV": 16.13, "interband_onset_eV": null, "reflectance_percent": {"450 nm": 43, "550 nm": 44, "633 nm": 45, "650 nm": 45}, "permittivity_at_633_nm": {"ε1": 5.7, "ε2": 15}, "interband_ε2": {"0.5 eV": 57, "0.75 eV": 45, "1 eV": 33, "1.25 eV": 16, "1.5 eV": 14, "2 eV": 15, "3 eV": 14, "5 eV": 11}, "colour_CIELAB": {"L*": 72, "a*": 0, "b*": 1, "C*": 1}, "sunlight_absorbed_by_an_opaque_piece_percent": 50, "daylight_through_a_10_nm_film_percent": 30, "width_of_hyperbolic_range_eV": 0.0, "absorption_of_a_small_sphere_in_water_um2_per_um3": {"400 to 700 nm": 14, "700 to 1350 nm": 7.1}, "mean_interband_ε2_from_800_to_2500_nm": 31}, "ground_state": {"method": "r²SCAN", "program": "dft", "energy_above_hull_meV_per_atom": 4, "magnetic_order": "none"}, "notes_on_the_results": {"notes": ["The free electrons' plasma energy is 2.58 eV (3.1 at 35° from c, 2.3 at 55° from a and 2.3 along b). The plasmon is given for light polarised in the direction in which the crystal conducts best. That polarisation's ε₁ first rises through zero at 1.43 eV, but with an ε₂ of 16 that is too damped to count as a plasmon. The lowest zero that is sharp, or has little loss, is the plasmon at 16.13 eV.", "For light polarised in the direction in which the crystal conducts best, the ε₂ of the transitions between bands is already over 1 at 0.3 eV, the lowest energy that is looked at, so no onset is given. A clear window, in which it stays under 1 just above the plasmon, is looked for only where the plasmon lies under 5 eV.", "At 633 nm, depending on the polarisation, the reflectance runs from 43 to 47%, a contrast of 4 points.", "The absorption of a small sphere of it in water has no strong, clear peak between 0.5 and 5 eV, but rises to 45 μm² per μm³ by 5 eV. The sphere's plasmon needs ε₁ near −3.5 and a small ε₂.", "From 0.3 eV, the lowest energy that is looked at, to 1.44 eV, ε₁ is negative for one polarisation and positive for another, and that is the widest of several such stretches. But to count as hyperbolic it has to be larger in size than ε₂ in both, and no such range is 0.05 eV wide. Within that stretch it comes nearest at 0.68 eV, where ε is −22 + 61i at 19° from c and 18 + 50i at 39° from a."]}, "run_times": {"this_property": ["r²SCAN single point with independent-particle optics (14 atoms, 288 k-points, 144-point k-mesh for the optics, 207 bands, k·p interpolation between the k-points): 76 s on 16 vCPUs (AMD EPYC)."]}}